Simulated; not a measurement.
{"material": "Pm-3m TiIr₃(100) on Cmcm TiSi₂(010)", "family": "joints between two conductors", "design": {"substrate": "TiSi2 Cmcm", "film": "TiIr3", "fit": 1}, "method": "One abrupt interface between two stoichiometric slabs in vacuum, at 0 K, with the film strained to the substrate. Indices are on the axes of each space group's standard setting. Each crystal was relaxed beforehand in r²SCAN+rVV10 in VASP. The learned potential PET-MAD ranked its faces and endings, and with D3 chose the arrangement, and but for magnetic metals and some other magnets set the film's thinning and inner displacements and each slab's far face, which DFT holds as they are. r²SCAN+rVV10 in our DFT code (PAW, 480 eV, dipole correction) relaxed up to 6 Å on each side of the interface, and the same atoms of each slab alone, for up to three pairs of endings. The values are those of the pair with the highest work of separation less the cost of its two cuts, which is the potential's less what the bare slabs gain in DFT.", "check_against_measurements": {"summary": "The works were compared with published values for 30 pairs. The 6 pairs of solid elements, whose values rest on estimated surface energies, were 0.27 J/m² off (root mean square), but the 24 of a metal on a carbide, nitride or boride, mostly measured as liquid drops and then raised by 28% (the median by which the solid metals' calculated surface energies exceed their liquids' measured surface tensions), were 1.3 J/m² too high on average, and their differences hardly beat predicting none (1.15 against 1.26 J/m²). The work functions of 41 faces, nearly all of elements, were 0.31 eV off, and 0.11 eV too low on average. Works between other compounds, and the distance, are unchecked. About a fifth of the library was added after this comparison: most of its magnets, ordered alloys and semimetals, every crystal of over 24 atoms, and those with Pr, Nd or a noble gas.", "properties": {"work of separation": {"bar": "missed, with an error in a change of 1.18 J/m², against a bar of 0.45 and 1.44 for predicting no change", "least_change_taken_as_resolved": "1.45 J/m²"}, "contact potential": {"bar": "missed, with an error in a change of 0.41 eV, against a bar of 0.30 and 0.82 for predicting no change", "least_change_taken_as_resolved": "0.45 eV"}}}, "warnings": ["Nothing tests whether the two crystals would react, or whether this interface could be grown. Other faces, endings or oxygen contents can give very different values."], "substrate": {"formula": "TiSi2", "space_group": "Cmcm", "lattice_lengths_A": [3.522, 13.501, 3.563], "face": "(010)", "cells_in_the_ending": 1, "outer_planes_before_relaxing": "Si₂, Ti at 2.0 Å, Si at 2.6 Å", "bare_work_function_eV": 5.3}, "film": {"formula": "TiIr3", "space_group": "Pm-3m", "lattice_lengths_A": [3.841, 3.841, 3.841], "face": "(100)", "cells_in_the_ending": 1, "outer_planes_before_relaxing": "Ir₂, TiIr at 1.9 Å", "note": "The lattice lengths are the unstrained crystal's, and the bare levels the strained film's.", "bare_work_function_eV": 5.17}, "fit": "4 cells of TiIr₃(100) on 5 of TiSi₂(010), with [001] along [201], in 62.8 Å² and 108 atoms; the film is strained by +3.7% and +2.5% in the plane and −2.6% along its normal", "values": {"work_of_separation_J_per_m2": 5.43, "shortest_distance_across_A": 2.32, "contact_potential_eV": -0.13}, "standard_errors": {"work_of_separation_J_per_m2": 0.21, "contact_potential_eV": 0.81, "shortest_distance_across_A": 0.04}, "definitions": {"work_of_separation_J_per_m2": "The energy to part the interface into two relaxed slabs, with the film still strained.", "shortest_distance_across_A": "The shortest distance between an atom of the substrate and one of the film.", "contact_potential_eV": "The film's work function less the substrate's, on the bare faces that join.", "standard_errors": "Rough allowances for tied endings, a field in a slab, charge in r²SCAN's bands or a semimetal's gap on the k-mesh. They aren't statistical, and leave out the method's own error."}, "search": ["the learned potential PET-MAD, with D3's dispersion, relaxed 48 placings of 6 pairs of endings, and has a work of separation of 5.55 J/m² for this one", "TiSi₂ ends, before relaxing and in one cell of its face, in Si₂, Ti at 2.0 Å, Si at 2.6 Å", "TiIr₃ ends, before relaxing and in one cell of its face, in Ir₂, TiIr at 1.9 Å"], "other_endings": ["in the same DFT with TiSi₂ ending in Ti, Si at 0.6 Å, Si at 2.2 Å, Ti at 2.8 Å, which ranks 0.24 J/m² behind: contact potential +1.49 eV and work of separation 5.22 J/m² (its joined cell's furthest atom, of Si, moved 1.32 Å; less sure, for a rearranged joined cell)", "in the same DFT with TiSi₂ ending in Si, Ti at 0.6 Å, Si₂ at 2.6 Å, which ranks 0.29 J/m² behind: contact potential +0.91 eV and work of separation 5.02 J/m² (its joined cell's furthest atom, of Si, moved 0.52 Å)", "another pair of endings ties with the first, in this ranking or in the potential's alone, so its values could have come first"], "bonding": "shortest distance across 2.32 Å (Ir–Si, the film's atom first); contacts within 1.17 times their covalent radii and 0.7 Å of both atoms' shortest: Ir–Si 38.2 per nm² at 2.32–2.89 Å", "structure": {"cell_A": [[-7.045, 3.563, 0.0], [-3.522, -7.127, 0.0], [0.0, 0.0, 35.84]], "symbols": "Ti Si Si Ti Si Si Ti Si Si Ti Si Si Ti Si Si Ti Si Si Ti Si Si Ti Si Si Ti Si Si Ti Si Si Ti Si Si Ti Si Si Ti Si Si Ti Si Si Ti Si Si Ti Si Si Ti Si Si Ti Si Si Ti Si Si Ti Si Si Ti Ir Ir Ir Ti Ir Ir Ir Ti Ir Ir Ir Ti Ir Ir Ir Ti Ir Ir Ir Ti Ir Ir Ir Ti Ir Ir Ir Ti Ir Ir Ir Ti Ir Ir Ir Ti Ir Ir Ir Ti Ir Ir Ir Ti Ir Ir Ir", "substrate_atoms": 60, "positions_from_the_learned_potential_A": [[-7.05, -2.67, 6.61], [-5.29, -0.89, 6.79], [-5.28, -2.67, 8.52], [-7.04, -0.89, 9.19], [-7.04, -2.67, 11.14], [-5.28, -0.89, 11.15], [-5.28, -2.67, 13.13], [-7.04, -0.89, 13.7], [-3.52, -2.67, 15.28], [-5.26, -0.88, 15.9], [-5.23, -2.72, 17.8], [-7.05, -0.9, 18.34], [-7.05, 0.89, 6.61], [-5.29, 2.67, 6.79], [-5.28, 0.89, 8.52], [-7.04, 2.67, 9.19], [-7.04, 0.89, 11.14], [-5.28, 2.67, 11.15], [-5.28, 0.89, 13.13], [-7.05, 2.67, 13.72], [-3.5, 0.89, 15.3], [-8.8, -4.45, 15.85], [-5.07, 0.96, 17.8], [-6.98, 2.45, 17.81], [-3.53, -2.67, 6.61], [-1.76, -0.89, 6.79], [-1.76, -2.67, 8.52], [-3.52, -0.89, 9.19], [-3.52, -2.67, 11.14], [-1.76, -0.89, 11.15], [-1.76, -2.67, 13.13], [-3.52, -0.89, 13.72], [-7.04, 0.87, 15.29], [-1.75, -0.91, 15.91], [-1.81, -2.63, 17.81], [-3.57, -0.94, 17.83], [-3.53, 0.89, 6.61], [-5.29, -4.45, 6.79], [-1.76, 0.89, 8.52], [-7.04, -4.46, 9.19], [-3.52, 0.89, 11.14], [-5.28, -4.45, 11.15], [-1.76, 0.89, 13.13], [-7.04, -4.45, 13.72], [-3.54, -6.24, 15.3], [-5.29, -4.44, 15.91], [-1.76, 0.89, 18.33], [-7.11, -4.24, 17.81], [-3.53, -6.24, 6.61], [-8.81, -0.89, 6.79], [-8.81, -2.67, 8.52], [-3.52, -4.46, 9.19], [-3.52, -6.24, 11.14], [-8.81, -0.89, 11.15], [-8.81, -2.67, 13.13], [-3.53, -4.46, 13.72], [-7.04, -2.66, 15.29], [-8.82, -0.91, 15.91], [-9.02, -2.74, 17.8], [-3.47, -4.4, 17.83], [-6.17, -3.56, 29.13], [-7.05, -0.9, 29.23], [-7.93, -2.68, 27.41], [-5.29, -1.79, 27.41], [-6.18, -3.57, 25.45], [-7.05, -0.9, 25.52], [-7.93, -2.68, 23.63], [-5.29, -1.78, 23.64], [-6.18, -3.58, 21.76], [-7.05, -0.9, 21.72], [-7.87, -2.7, 19.83], [-5.27, -1.8, 19.94], [-2.65, -5.35, 29.13], [-3.52, -2.69, 29.23], [-4.41, -4.46, 27.41], [-8.81, -0.01, 27.41], [-2.65, -5.35, 25.45], [-3.53, -2.68, 25.52], [-4.41, -4.46, 23.64], [-8.81, -0.01, 23.64], [-9.69, -1.8, 21.76], [-3.53, -2.68, 21.77], [-4.4, -4.45, 19.96], [-1.78, -3.56, 19.94], [-4.41, -0.0, 29.13], [-5.28, 2.66, 29.23], [-6.17, 0.88, 27.41], [-3.53, 1.77, 27.41], [-4.41, -0.01, 25.45], [-5.29, 2.66, 25.52], [-6.17, 0.89, 23.63], [-3.53, 1.77, 23.63], [-4.43, 0.01, 21.76], [-5.29, 2.66, 21.72], [-6.23, 0.9, 19.82], [-3.55, 1.71, 19.82], [-0.89, -1.78, 29.13], [-1.76, 0.88, 29.23], [-2.65, -0.9, 27.41], [-7.05, 3.55, 27.41], [-0.89, -1.79, 25.45], [-1.77, 0.88, 25.52], [-2.64, -0.89, 23.64], [-0.0, -0.0, 23.63], [-7.92, 1.78, 21.76], [-1.77, 0.88, 21.72], [-2.65, -0.91, 19.96], [-3.5, -7.08, 19.83]], "relaxed_positions_A": [[-7.05, -2.67, 6.61], [-5.29, -0.89, 6.79], [-5.28, -2.67, 8.52], [-7.04, -0.89, 9.19], [-7.04, -2.67, 11.14], [-5.28, -0.89, 11.15], [-5.28, -2.67, 13.13], [-7.04, -0.89, 13.7], [-3.52, -2.67, 15.28], [-5.28, -0.88, 15.89], [-5.2, -2.73, 17.8], [-7.05, -0.9, 18.32], [-7.05, 0.89, 6.61], [-5.29, 2.67, 6.79], [-5.28, 0.89, 8.52], [-7.04, 2.67, 9.19], [-7.04, 0.89, 11.14], [-5.28, 2.67, 11.15], [-5.28, 0.89, 13.13], [-7.04, 2.67, 13.71], [-3.5, 0.89, 15.28], [-8.81, -4.45, 15.85], [-4.99, 0.96, 17.82], [-6.97, 2.38, 17.83], [-3.53, -2.67, 6.61], [-1.76, -0.89, 6.79], [-1.76, -2.67, 8.52], [-3.52, -0.89, 9.19], [-3.52, -2.67, 11.14], [-1.76, -0.89, 11.15], [-1.76, -2.67, 13.13], [-3.52, -0.89, 13.7], [-7.04, 0.88, 15.28], [-1.75, -0.91, 15.9], [-1.84, -2.62, 17.8], [-3.58, -0.98, 17.84], [-3.53, 0.89, 6.61], [-5.29, -4.45, 6.79], [-1.76, 0.89, 8.52], [-7.04, -4.46, 9.19], [-3.52, 0.89, 11.14], [-5.28, -4.45, 11.15], [-1.76, 0.89, 13.13], [-7.05, -4.45, 13.71], [-3.54, -6.24, 15.29], [-5.3, -4.43, 15.9], [-1.76, 0.89, 18.34], [-7.12, -4.17, 17.83], [-3.53, -6.24, 6.61], [-8.81, -0.89, 6.79], [-8.81, -2.67, 8.52], [-3.52, -4.46, 9.19], [-3.52, -6.24, 11.14], [-8.81, -0.89, 11.15], [-8.81, -2.67, 13.13], [-3.53, -4.46, 13.7], [-7.05, -2.66, 15.28], [-8.81, -0.91, 15.89], [-9.1, -2.75, 17.82], [-3.47, -4.36, 17.84], [-6.17, -3.56, 29.09], [-7.04, -0.9, 29.19], [-7.93, -2.68, 27.37], [-5.28, -1.79, 27.37], [-6.17, -3.57, 25.41], [-7.05, -0.9, 25.48], [-7.93, -2.68, 23.61], [-5.29, -1.78, 23.62], [-6.18, -3.58, 21.74], [-7.05, -0.9, 21.7], [-7.85, -2.68, 19.78], [-5.28, -1.79, 19.93], [-2.65, -5.35, 29.09], [-3.52, -2.68, 29.19], [-4.4, -4.46, 27.37], [-8.81, -0.01, 27.37], [-2.65, -5.35, 25.41], [-3.52, -2.68, 25.48], [-4.41, -4.46, 23.62], [-8.81, -0.01, 23.62], [-9.68, -1.8, 21.74], [-3.53, -2.68, 21.75], [-4.41, -4.47, 19.97], [-1.77, -3.57, 19.93], [-4.41, 0.0, 29.09], [-5.28, 2.66, 29.19], [-6.16, 0.88, 27.37], [-3.52, 1.77, 27.37], [-4.41, -0.0, 25.41], [-5.29, 2.67, 25.48], [-6.17, 0.89, 23.61], [-3.53, 1.78, 23.61], [-4.42, 0.01, 21.74], [-5.29, 2.67, 21.7], [-6.24, 0.89, 19.77], [-3.53, 1.7, 19.78], [-0.88, -1.78, 29.09], [-1.76, 0.88, 29.19], [-2.64, -0.9, 27.37], [-7.04, 3.55, 27.37], [-0.89, -1.79, 25.41], [-1.76, 0.88, 25.48], [-2.64, -0.9, 23.62], [0.0, -0.01, 23.61], [-7.92, 1.78, 21.74], [-1.76, 0.88, 21.72], [-2.64, -0.89, 19.97], [-3.52, -7.06, 19.78]], "largest_force_eV_per_A": 0.014}, "run_times": ["structure search with the learned potential PET-MAD and D3 (108 atoms): 183 s on 16 vCPUs (Intel Xeon).", "r²SCAN+rVV10 relaxation of a slab in our DFT code, 7 runs (48 to 108 atoms): 47 to 220 s each on 16 vCPUs (AMD EPYC, Intel Xeon).", "r²SCAN+rVV10 single point of a slab in our DFT code, 7 runs (48 to 108 atoms): 28 to 183 s each on 16 vCPUs (AMD EPYC, Intel Xeon)."]}